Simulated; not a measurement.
{"formula": "C12H8Cl2N4Ni", "space_group": "P2_1/c", "property": "surface energy and band edges", "of": {"face": "(0 0 1)", "termination": "N, with C at 0.86 Å beneath it as cut"}, "method": {"name": "r²SCAN+rVV10 on a slab, with HSE06 for the band edges that are marked so", "program": "dft", "known_error": "Magnets with a gap are untested, and on ten faces of other crystals ionisation energies were on average 0.8 eV too low in r²SCAN and 0.4 eV off in HSE06, and up to 1.7 and 1.1 too low."}, "notes": ["The slab was started in the crystal's magnetic order, and no other was tried at the face.", "Layers, chains or molecules can stay where the learned potential left them, with forces under the limit, so the outer atoms' moves are unsure.", "The moments are sizes, for each element's outermost atoms, however deep those lie. Each is within a sphere whose radius is about 0.4 of its atom's shortest bond, so a change in that bond at the face changes the value by that alone.", "The cut breaks no bond between nearest neighbours.", "The slab's atoms weren't shaken in DFT, so any distortion that orders the orbitals at the face may have been missed. In our tests with a U on six faces whose ions have a choice of orbitals, shaking lowered two surface energies, by 12 and 23%.", "The slab is bare and stoichiometric. A learned potential (PET-OMat) chose its cut and starting positions, from which r²SCAN+rVV10 relaxed it, with its middle held. A reconstruction may have been missed.", "The remaining notes are on the crystal's structure and ground state.", "Without a U, the gap in r²SCAN+rVV10 of a compound with moments on an open d shell can be several times too narrow.", "r²SCAN+rVV10 can choose the wrong magnetic order, or give one to a crystal that really has none."], "caution": "The crystal's structure or ground state is in some doubt; see the notes after the results.", "structure": {"cell": {"a": 3.549, "b": 6.923, "c": 25.778, "beta": 90.75}, "sites": [["Ni", "2a", 0, 0, 0], ["C", "4e", -0.0458, 0.1514, 0.5681], ["C", "4e", 0.0024, 0.0349, 0.6112], ["C", "4e", 0.1214, 0.0771, 0.1142], ["C", "4e", 0.1273, 0.119, 0.6575], ["C", "4e", 0.1838, 0.1816, 0.1593], ["C", "4e", 0.2045, -0.002, 0.7011], ["N", "4e", 0.0164, 0.1579, 0.069], ["N", "4e", 0.2734, 0.6083, 0.2344], ["H", "4e", 0.1383, 0.5904, 0.9685], ["H", "4e", -0.053, 0.6182, 0.108], ["H", "4e", 0.1665, 0.5773, 0.6135], ["H", "4e", 0.2777, 0.1114, 0.1946], ["Cl", "4e", 0.4858, 0.2042, 0.9669]], "relaxed_in": "r²SCAN+rVV10", "starting_structure": "a measured one from the Crystallography Open Database", "slab": {"atoms": 108, "thickness_A": 51.6, "surface_cell": {"a": 3.55, "b": 6.92, "gamma": 90.0}}}, "values": {"surface_energy_J_per_m2": 0.17, "ionisation_energy_eV": 6.91, "electron_affinity_eV": 4.86, "ionisation_energy_hse06_eV": 7.78, "electron_affinity_hse06_eV": 4.46, "gap_at_face_eV": 2.04, "tensile_surface_stress_averaged_over_directions_N_per_m": -0.1, "outer_atoms_move_out_from_slab_middle_A": {"N": -0.23}, "moment_within_spheres_of_topmost_atoms_μB": {"Ni": 1.59}, "their_moment_within_spheres_in_the_crystal_μB": {"Ni": 1.59}}, "ground_state": {"method": "r²SCAN+rVV10", "program": "dft", "energy_above_hull_meV_per_atom": 280, "magnetic_order": "ferromagnetic", "kind_of_order_is_decided_in_this_method": false}, "notes_on_the_results": {"notes": ["The remaining notes are on the crystal's structure and ground state.", "Its volume ends 7% smaller than in the measured structure from which it began. The calculation leaves out thermal and zero-point expansion.", "The magnetic order is undecided, since the lowest states are too close to rank with confidence."]}, "run_times": {"this_property": ["The learned potential PET-OMat, first guess at the structure, which DFT may not use (54 atoms): 26 s on 4 vCPUs (AMD EPYC).", "The learned potential PET-OMat, screening and relaxations of candidate slabs, 5 runs: from 11 s (at most 96 atoms) to 8.4 min (at most 200 atoms, 5 faces) on 16 vCPUs, summing to 16 min.", "r²SCAN+rVV10 relaxation in a fixed cell, 4 runs (spin-polarised, cell with vacuum): from 39 s (54 atoms, 15 k-points, 6 steps) to 4.2 min (108 atoms, 15 k-points, 10 steps) on 16 vCPUs, summing to 11 min.", "r²SCAN+rVV10 single point, 8 runs (spin-polarised): from 13 s (54 atoms, 18 k-points) to 58 s (108 atoms, 6 k-points, cell with vacuum) on 16 vCPUs (AMD EPYC), summing to 4.3 min.", "r²SCAN+rVV10 single point with band energies, 2 runs (18 k-points, spin-polarised): 14 s (54 atoms, bands at 1 k-point) and 2.1 min (108 atoms, bands at 28 k-points, cell with vacuum) on 16 vCPUs (AMD EPYC).", "HSE06 single point with band energies (54 atoms, 18 k-points, bands at 3 k-points, spin-polarised): 71 s on 32 vCPUs (AMD EPYC).", "HSE06 single point (54 atoms, 8 k-points, spin-polarised, cell with vacuum): 93 s on 16 vCPUs (AMD EPYC).", "Together these used 10 vCPU-hours.", "These runs were for 3 cuts of its faces together."]}}